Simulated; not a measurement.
{"material": "amorphous Ni₅₁Ta₂₄Zr₁₄P₁₁", "family": "amorphous metals", "design": {"base": "Ni", "second": "Ta", "second_percent": 24, "third": "P", "third_percent": 11, "fourth": "Zr", "fourth_percent": 14}, "nominal_atomic_percent": {"Ni": 51.0, "P": 11.0, "Ta": 24.0, "Zr": 14.0}, "method": "One cell of this glass, which learned potentials quenched from the melt and DFT then relaxed. One cell's values scatter about the glass's. So fast a quench leaves more disorder than a real glass has, and the composition may really crystallise or unmix. VASP then calculated the cells in r²SCAN at one k-point, without spin. A cell counts as relaxed if no force is over 0.15 eV/Å. A learned potential proposes how the ions follow a strain, and directions in which it slides are pinned. That can leave one cell's modulus a fifth too high. The moduli are Voigt's averages, an upper bound. Neighbours are counted within the mean of their solid-angle shells (but within 0.4 Å of the sum of their covalent radii for a pair of B or P with B, Si, P or Ge), and their means are over the atoms. The mean bond length is over all those pairs. The check against measurements used each kind of bond's median instead, and not this mean. The formation energy is from the elements' crystals and molecules, whose runs had their own cutoff and k-meshes, with no correction.", "check_against_measurements": {"summary": "Against measurements on amorphous metals, this method's mean error, and its root-mean-square error in a change, were: density 3% high and 9% (31 cases); Young's modulus 9% low and 17% (58 cases, and 2 with no value). Over amorphous materials of all sorts, they were 1% high and 2% for 50 bond lengths, and 1% high and 13% for 53 coordination numbers. No formation energy or thermal conductivity was compared. Magnetisations were compared almost only for alloys rich in Fe, Co and Ni. The spins start parallel, so a dilute alloy can keep a moment here and really be no ferromagnet, as Co₄₅Y₅₅ did, with 0.12 T.", "properties": {"density": {"bar": "missed, with an error in a change of 9%, against a bar of 5.5% and 80% for predicting no change", "least_change_taken_as_resolved": "10%"}, "Young's modulus": {"bar": "missed, with an error in a change of 17% (20% among films), against a bar of 11% and 81% for predicting no change", "least_change_taken_as_resolved": "22%"}}}, "atoms_in_the_cell": {"Ni": 50, "P": 11, "Ta": 23, "Zr": 14}, "density_g_per_cm3": 10.479, "youngs_modulus_gpa": null, "mean_coordination": 12.041, "mean_bond_length_angstrom": 2.746, "formation_energy_ev_per_atom": -0.396, "bulk_modulus_gpa": null, "shear_modulus_gpa": null, "failures": [], "structure_from_the_learned_potential": {"cubic_cell_side_angstrom": 11.16, "positions_angstrom": {"Ni": [[9.614, 3.833, 3.035], [10.056, 3.331, 7.583], [3.58, 6.036, 0.591], [10.035, 6.542, 0.112], [10.895, 1.304, 6.142], [0.717, 3.348, 2.203], [9.191, 8.607, 5.642], [10.303, 8.678, 10.32], [9.159, 7.897, 2.338], [2.45, 8.657, 7.957], [5.712, 0.797, 6.836], [7.13, 11.029, 2.791], [4.159, 0.297, 0.1], [1.752, 8.951, 10.433], [2.866, 6.5, 9.443], [4.523, 8.171, 4.429], [7.975, 5.748, 10.172], [8.236, 1.937, 3.976], [6.258, 5.972, 4.583], [0.387, 2.266, 11.094], [9.986, 4.999, 9.346], [3.29, 4.103, 8.432], [0.954, 10.11, 3.384], [4.021, 0.964, 5.282], [3.969, 1.915, 7.819], [8.981, 3.798, 5.448], [6.153, 2.984, 7.99], [9.776, 4.02, 0.543], [3.253, 10.333, 3.855], [6.063, 6.454, 0.402], [0.188, 7.733, 6.599], [9.288, 1.357, 10.977], [2.835, 2.379, 1.197], [6.709, 7.385, 8.955], [2.166, 5.444, 2.487], [0.93, 4.35, 8.699], [1.446, 2.67, 7.209], [0.03, 10.896, 10.83], [4.153, 9.904, 6.391], [10.523, 5.508, 6.998], [0.272, 10.05, 5.739], [5.528, 10.266, 4.473], [8.94, 10.355, 1.201], [4.843, 9.7, 2.083], [4.983, 7.0, 2.418], [6.601, 0.764, 9.05], [0.081, 9.678, 8.268], [4.941, 4.885, 6.716], [10.981, 8.133, 4.002], [1.362, 7.031, 0.545]], "P": [[3.483, 4.028, 10.893], [2.749, 3.432, 3.238], [6.789, 0.704, 4.88], [9.657, 10.494, 6.952], [1.191, 6.528, 4.439], [7.52, 4.259, 3.736], [6.822, 4.233, 0.143], [10.354, 2.056, 4.174], [6.36, 9.455, 9.379], [1.709, 10.732, 9.298], [7.379, 7.246, 6.051]], "Ta": [[11.1, 9.004, 1.5], [9.334, 6.247, 4.747], [2.091, 0.229, 6.879], [10.94, 1.368, 8.742], [4.25, 10.728, 8.796], [2.649, 7.99, 2.544], [10.91, 5.896, 2.329], [7.882, 8.199, 0.087], [5.28, 2.341, 10.549], [2.264, 8.575, 5.401], [2.115, 5.854, 6.914], [7.677, 4.932, 7.252], [6.505, 10.829, 0.394], [10.65, 1.082, 1.864], [1.599, 1.205, 4.08], [3.686, 5.783, 4.555], [2.413, 1.979, 9.713], [1.062, 4.669, 11.091], [8.254, 3.08, 9.576], [3.296, 3.209, 5.757], [8.037, 5.72, 1.826], [6.046, 3.102, 5.287], [0.585, 7.007, 9.074]], "Zr": [[8.779, 10.567, 9.472], [7.016, 9.784, 6.761], [4.388, 8.386, 10.938], [2.204, 10.871, 1.244], [0.556, 4.077, 4.976], [4.76, 7.449, 7.086], [8.264, 1.601, 6.937], [5.081, 4.381, 2.148], [4.739, 1.224, 2.761], [5.379, 5.222, 9.367], [9.108, 7.511, 8.174], [6.968, 8.391, 3.372], [7.653, 2.306, 1.575], [9.48, 10.592, 4.05]]}}, "structure_relaxed_by_dft": {"cubic_cell_side_angstrom": 11.136, "positions_angstrom": {"Ni": [[9.609, 4.099, 3.16], [9.792, 3.347, 7.838], [3.53, 6.062, 0.573], [10.081, 6.69, 0.16], [10.45, 1.388, 5.689], [0.368, 3.357, 1.768], [9.15, 8.675, 5.593], [10.466, 8.717, 10.171], [9.221, 7.923, 2.383], [2.397, 8.529, 7.634], [5.218, 0.828, 6.894], [7.179, 11.072, 2.931], [4.25, 0.045, 10.772], [2.166, 9.189, 9.987], [3.096, 6.766, 9.28], [4.52, 8.072, 4.379], [7.969, 5.814, 10.086], [8.282, 1.987, 4.322], [6.244, 6.003, 4.584], [10.687, 2.598, 10.392], [10.097, 5.12, 9.379], [3.29, 3.969, 8.905], [1.037, 10.034, 3.318], [4.062, 1.136, 4.945], [3.833, 1.441, 8.755], [9.004, 3.831, 5.616], [5.775, 2.937, 8.164], [9.528, 4.317, 0.526], [3.331, 10.255, 3.802], [6.174, 6.47, 0.512], [0.139, 7.613, 6.509], [8.978, 1.177, 11.129], [2.699, 2.368, 1.727], [6.462, 7.473, 9.024], [2.298, 4.861, 2.405], [0.904, 3.964, 8.7], [0.965, 2.772, 6.739], [0.305, 10.933, 10.439], [4.142, 9.793, 6.125], [10.613, 5.287, 6.932], [0.216, 10.072, 5.7], [5.575, 10.209, 4.435], [8.933, 10.311, 1.328], [4.958, 9.656, 2.08], [4.965, 6.99, 2.422], [6.315, 0.673, 9.08], [0.174, 9.657, 8.12], [4.92, 4.866, 6.907], [10.994, 8.121, 3.985], [1.496, 7.383, 0.283]], "P": [[3.386, 3.949, 0.252], [3.364, 3.135, 3.892], [6.507, 0.885, 4.92], [9.496, 10.61, 6.806], [1.096, 6.433, 4.68], [7.556, 4.328, 3.907], [6.937, 4.249, 0.305], [10.36, 2.057, 3.515], [6.543, 9.56, 9.492], [1.973, 11.115, 9.012], [7.398, 7.286, 6.045]], "Ta": [[11.115, 9.026, 1.389], [9.399, 6.262, 4.833], [2.194, 0.247, 6.576], [10.937, 1.199, 8.21], [4.282, 10.099, 8.514], [2.551, 7.624, 2.599], [11.113, 6.017, 2.324], [7.999, 8.255, 0.113], [5.249, 2.379, 10.783], [2.192, 8.562, 5.246], [2.061, 5.628, 7.013], [7.519, 4.924, 7.305], [6.624, 10.942, 0.482], [11.018, 0.923, 1.377], [1.648, 1.15, 3.909], [3.621, 5.593, 4.632], [1.989, 2.137, 10.353], [1.033, 4.873, 11.009], [8.111, 3.042, 9.636], [3.341, 2.955, 6.617], [8.097, 5.811, 1.934], [5.762, 3.259, 5.125], [0.703, 7.074, 8.958]], "Zr": [[8.905, 10.589, 9.391], [6.935, 9.81, 6.741], [4.534, 8.322, 11.073], [2.49, 10.611, 1.241], [0.777, 3.937, 4.582], [4.791, 7.335, 6.897], [7.902, 1.677, 7.022], [5.154, 4.465, 2.235], [4.87, 1.174, 2.555], [5.342, 5.221, 9.597], [9.071, 7.424, 8.198], [6.991, 8.384, 3.409], [7.826, 2.362, 1.823], [9.583, 10.626, 3.83]]}}, "notes_on_the_results": {"why_null": "Values of youngs_modulus_gpa, bulk_modulus_gpa and shear_modulus_gpa that aren't known to be sound are left out."}, "run_times": ["melt and quench on the learned potential PET-MAD-S 1.6, 6 runs (98 to 102 atoms): 5,474 to 6,147 s each on 4 vCPUs (AMD EPYC).", "r²SCAN relaxation in VASP, 6 runs (98 to 102 atoms): 687 to 5,373 s each on 16 vCPUs (AMD EPYC, Intel Xeon).", "r²SCAN elastic constants in VASP, 6 runs (98 to 102 atoms): 1,074 to 2,037 s each on 16 vCPUs (AMD EPYC, Intel Xeon)."]}